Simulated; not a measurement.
{"formula": "YPdCuSi2", "space_group": "I-4m2", "property": "relaxed structure and formation energy", "method": {"name": "r²SCAN", "program": "dft", "known_error": "On alloys and other crystals with few anions or none in our tests, it missed measured formation enthalpies by 0.05 eV per atom and volumes by 1.5% on average. Its competing phases and elements may have used any of our builds. Put on one zero, their energies agreed within 0.13 meV per atom in nine of ten, but about one magnetic run in fifty ended in another state."}, "notes": ["A learned potential took the relaxation's first steps, and DFT finished it. No distortion of lower symmetry was looked for, except any that an order of spins or orbitals brings, so the crystal may be unstable against one.", "The hull is built from a list of measured and predicted phases of these elements, in the same method. Most of those were relaxed by a learned potential and then loosely by DFT, which in a few left the potential's cell as it was.", "In our tests the cohesive energies of 22 transition metals missed by 0.4 eV per atom on average, and a compound carries its elements' errors in proportion.", "The states at the Fermi level are averaged over about 0.1 eV.", "The formation energy is relative to hcp Y (ferromagnetic in r²SCAN, unlike the real metal; the moments lower that metal by about 40 meV per Y atom), fcc Pd (ferromagnetic in r²SCAN, unlike the real metal; the moments lower that metal by about 10 meV per Pd atom), fcc Cu and diamond Si.", "Our list of phases has no other structure of this formula, so none was compared."], "structure": {"cell": {"a": 4.034, "c": 10.02}, "sites": [["Y", "2a", 0, 0, 0], ["Pd", "2c", 0, 0.5, 0.25], ["Cu", "2d", 0, 0.5, 0.75], ["Si", "4e", 0, 0, 0.3835]], "relaxed_in": "r²SCAN", "before_relaxation": {"source": "a calculated one from the Open Quantum Materials Database", "space_group": "I-4m2", "cell": {"a": 4.05, "c": 10.105}, "sites": [["Y", "2a", 0, 0, 0], ["Pd", "2c", 0, 0.5, 0.25], ["Cu", "2d", 0, 0.5, 0.75], ["Si", "4e", 0, 0, 0.3844]]}}, "values": {"formation_energy_eV_per_atom": -0.81, "energy_above_hull_meV_per_atom": 0, "cohesive_energy_eV_per_atom": 5.1, "band_gap_eV": 0.0, "states_at_fermi_level_per_eV_per_atom": 0.31, "unenhanced_sommerfeld_coefficient_mJ_per_K2_per_mol_of_atoms": 0.74, "density_g_per_cm3": 6.42, "volume_Å3_per_atom": 16.31, "magnetic_order": "none", "dimensions_of_bonding": 3, "is_polar": false, "nearest_neighbours_Å": {"Si–Si": 2.33, "Cu–Si": 2.42, "Pd–Si": 2.42, "Y–Si": 3.08}, "neighbours": {"Y": "8 Si at 3.08 Å, 4 Pd at 3.22 Å and 4 Cu at 3.22 Å", "Pd": "4 Si at 2.42 Å, 4 Cu at 2.85 Å and 4 Y at 3.22 Å", "Cu": "4 Si at 2.42 Å, 4 Pd at 2.85 Å and 4 Y at 3.22 Å", "Si": "1 Si at 2.33 Å, 2 Pd at 2.42 Å, 2 Cu at 2.42 Å and 4 Y at 3.08 Å"}, "lowest_mixture_of_other_formulas": [{"formula": "YCu2Si2", "space_group": "I4/mmm", "share_of_atoms": 0.5, "formation_energy_eV_per_atom": -0.632, "structure_is_from": "the Materials Project"}, {"formula": "YPd2Si2", "space_group": "I4/mmm", "share_of_atoms": 0.5, "formation_energy_eV_per_atom": -0.976, "structure_is_from": "the Materials Project"}], "energy_above_that_mixture_meV_per_atom": -5}, "notes_on_the_results": {"notes": ["The relaxed crystal is itself among the listed phases, one built by analogy with a form of CePdCuSi₂.", "No lower state came from starting with parallel or opposed spins."]}, "run_times": {"relaxation_and_ground_state": ["The learned potential PET-MAD, first guess at the structure, which DFT may not use (5 atoms): 16 s on 4 vCPUs (Intel Xeon).", "r²SCAN single point, 10 runs: from 4 s (5 atoms, 400 k-points, light settings) to 19 s (10 atoms, 200 k-points, spin-polarised, light settings) on 4 vCPUs (AMD EPYC), summing to 90 s.", "r²SCAN single point (10 atoms, 288 k-points, spin-polarised, light settings): 16 s on 16 vCPUs (AMD EPYC).", "r²SCAN relaxation (5 atoms, 512 k-points, 5 steps): 10 s on 4 vCPUs (AMD EPYC).", "r²SCAN single point with band energies (5 atoms, 576 k-points, bands at 284 k-points): 16 s on 4 vCPUs (AMD EPYC).", "Together these used 13 vCPU-minutes."]}}